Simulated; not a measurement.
{"formula": "Sr2Au7Zn", "space_group": "P-4m2", "property": "optical response and colour of a metal", "method": {"name": "r²SCAN", "program": "dft", "known_error": "In our tests on 21 metals, its reflectance near 633 nm missed the measured one by 4 percentage points in the median, but by 19 to 28 in copper, TiN and AuAl₂, and in an earlier test by 38 in VN."}, "notes": ["The spectrum is that of independent particles, without local fields or spin–orbit coupling. The free electrons' damping isn't calculated, but taken as 0.1 eV. The transitions between bands are smeared by 0.1 eV, and their lifetimes, which would smooth peaks and dips, are left out.", "A reflectance is a flat surface's at normal incidence, and the colour is that of its mirror reflection in daylight. They and ε are means over polarisations. The film is free-standing and has that mean ε, and the sunlight is AM1.5G. The sphere is far smaller than the wavelength, and a value for a range is a mean over photon energy.", "r²SCAN puts the filled d bands of Au too high, so any transitions from them begin too low, in a true metal by some tenths of an eV.", "The lowest plasmon is taken as the first energy at which ε₁ rises through zero with an ε₂ under 2, or under 5 if that zero is sharp. The strongest peak of energy loss can lie far higher."], "values": {"unscreened_plasma_energy_of_free_electrons_eV": 4.44, "least_unscreened_plasma_energy_over_polarisations_eV": 4.08, "polarisation_of_plasmon_and_onset": "along c", "lowest_plasmon_eV": 7.22, "interband_onset_eV": null, "reflectance_percent": {"450 nm": 44, "550 nm": 53, "633 nm": 67, "650 nm": 67}, "permittivity_at_633_nm": {"ε1": -9.6, "ε2": 9.3}, "interband_ε2": {"0.5 eV": 107, "0.75 eV": 41, "1 eV": 27, "1.25 eV": 19, "1.5 eV": 15, "2 eV": 8.4, "3 eV": 7.0, "5 eV": 5.5}, "plasmonic_quality_−ε1/ε2_at_633_nm": 1.0, "colour_CIELAB": {"L*": 79, "a*": 6, "b*": 12, "C*": 14}, "sunlight_absorbed_by_an_opaque_piece_percent": 34, "daylight_through_a_10_nm_film_percent": 47, "width_of_hyperbolic_range_eV": 0.0, "absorption_of_a_small_sphere_in_water_um2_per_um3": {"400 to 700 nm": 31, "700 to 1350 nm": 5.5}, "mean_interband_ε2_from_800_to_2500_nm": 34}, "structure": {"cell": {"a": 4.192, "c": 12.652}, "sites": [["Sr", "2g", 0, 0.5, 0.247], ["Au", "1a", 0, 0, 0], ["Au", "1b", 0.5, 0.5, 0], ["Au", "1c", 0.5, 0.5, 0.5], ["Au", "2g", 0, 0.5, 0.6392], ["Au", "2g", 0, 0.5, 0.8513], ["Zn", "1d", 0, 0, 0.5]], "relaxed_in": "r²SCAN", "starting_structure": "a calculated one from the Alexandria database"}, "ground_state": {"method": "r²SCAN", "program": "dft", "energy_above_hull_meV_per_atom": 77, "magnetic_order": "none"}, "notes_on_the_results": {"notes": ["The free electrons' plasma energy is 4.44 eV (4.1 across c and 5.1 along c). The plasmon is given for light polarised along c, where the crystal conducts best. That polarisation's ε₁ first rises through zero at 3.57 eV, but with an ε₂ of 4.9 that is too damped to count as a plasmon. With such a loss a zero counts only if its width is under a fifth of its energy, and this one's width is 2.35 eV. The lowest zero that is sharp, or has little loss, is the plasmon at 7.22 eV. By axis, the lowest plasmons are: none under 8 eV (a zero at 3.04 eV is too damped) across c and 7.22 eV (a zero at 3.57 eV is too damped) along c.", "For light polarised along c, the ε₂ of the transitions between bands is already over 1 at 0.3 eV, the lowest energy that is looked at, so no onset is given. A clear window, in which it stays under 1 just above the plasmon, is looked for only where the plasmon lies under 5 eV.", "At 633 nm, by axis, ε is −7.4 + 8.2i across c and −14 + 12i along c. Depending on the polarisation, it reflects 63% across c and 74% along c, a contrast of 10 points by the unrounded values.", "The absorption of a small sphere of it in water has no strong, clear peak between 0.5 and 5 eV, but rises to 79 μm² per μm³ by 5 eV. The sphere's plasmon needs ε₁ near −3.5 and a small ε₂.", "From 3.58 eV to 3.91 eV, ε₁ is negative for one polarisation and positive for another, and that is the widest of several such stretches. But to count as hyperbolic it has to be larger in size than ε₂ in both, and no such range is 0.05 eV wide. Within that stretch it comes nearest at 3.76 eV, where ε is −0.47 + 5.9i across c and 0.42 + 5.4i along c."]}, "run_times": {"this_property": ["r²SCAN single point with independent-particle optics (10 atoms, 256 k-points, 128-point k-mesh for the optics, 160 bands, k·p interpolation between the k-points): 2.5 min on 4 vCPUs (Intel Xeon)."]}}